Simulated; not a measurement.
{"film": "amorphous SrTiO₃", "guest": "Rh", "charge": "0", "method": "Plane-wave PAW DFT in our DFT code, at Γ, in fixed periodic cells with one added atom of the guest. Many starts were proposed by a learned potential, and r²SCAN found every structure here, with a cutoff of 330 eV, coarse grids and a held total spin. Energies are single points at those structures, with a free spin and the program's search for lower electronic states, in r²SCAN, r²SCAN+rVV10 and PBEsol at 570 eV, and in HSE06 and DD-PBE0 at 510 eV. (The cutoffs are smooth, and the program's warnings quote their upper ends, 10% higher.) Another method may prefer another site, spin or path than r²SCAN's. DD-PBE0 is PBE0 with 1/ε∞ of exact exchange, here 0.26. A full shell with a wide gap was tested for a magnetic state only in r²SCAN. There is no spin–orbit coupling, and no thermal or zero-point term. A cell's highest filled and lowest empty Kohn–Sham levels are given where they lie at the guest, shifted for its images, which can put them outside the gap.", "cells": "The film is modelled by 6 periodic cells, with no surface, which were chosen from 8 for a low energy and a wide gap. First the learned potential PET-MAD-S 1.6 quenched them from the melt at a median rate of about 60 K/ps, with springs to keep hot anions from pairing. r²SCAN, in an earlier build of our DFT code, then aged each by keeping whichever of over 100 local disturbances lowered it, and r²SCAN+rVV10 relaxed it to zero stress. This record uses 2 of them.", "check_against_measurements": "This film and charge haven't been checked. In the method's main check, which it missed, singly charged ions' barriers in SiO₂ and As₂Se₃ were about a quarter too low. Six looser comparisons were from 56% too low to 31% too high, and four disputed or doubtful measurements were missed by factors of 2 to 9.", "known_errors": "Cells' barriers scatter by a median 21% of their mean. A missed chain leaves a barrier too high, and a missed site too low. Searched twice as hard from another seed, 11 barriers under 2.8 eV moved by a mean of 7% (37% at worst). Higher ones are usually too high: 11 moved by a mean of 12% (39% at worst), mostly downwards. The RPA, at r²SCAN's structures, differed from 113 full shells' barriers by a mean of 4%, and VASP's r²SCAN from 14 barriers by 1%. In cells four times as large, 9 barriers at charge +1 moved by a mean of 1.4%, and 3 other saddles weren't found again. Real films have rarer and deeper traps, and other defects, than a few small cells do.", "film_alone": {"atoms_in_a_cell": {"O": 63, "Sr": 21, "Ti": 21}, "density_g_per_cm3": 4.22, "r²SCAN_permittivity_at_Γ_as_a_median_of_three_cells": {"static": 15.32, "optical": 3.8}, "gap_at_Γ_eV": {"r²SCAN": 3.57, "r²SCAN+rVV10": 3.56, "PBEsol": 3.17, "HSE06": 4.8, "DD-PBE0": 5.67}}, "definitions": "A cell's barrier is the highest top on the lowest chain of hops found that takes the guest from its lowest site to a site at least 10 Å away, and counts from the lowest site. The search, in r²SCAN, pulled the guest from the low sites in many directions, ran elastic bands between some of them, converged the saddles that mattered, and relaxed to both sides of each. The other methods were run only at the first site and r²SCAN's one or two highest tops, so they can miss their own highest. It's that atom's own barrier, with no field and no other defect. The charge is the whole cell's, and the barrier has no correction for its images. The film's strain energy is that of its atoms as they stand, with the guest taken away, over the untouched film. Its lasting change compares the last site with the first, each emptied and relaxed. Two of the film's atoms count as bonded up to 0.33 Å over their covalent radii's sum, unless both are Si, Ge, B or P and they share two or more N, O or C neighbours. A bond is listed as broken or made only if their distance also changes by over 0.5 Å, and a metal's contacts with metals, Si or Ge aren't listed.", "this_charge's_mean_energy_over_the_stablest_at_mid-gap_eV": {"r²SCAN": 1.2, "HSE06": 1.5}, "mean_barrier_eV": {"r²SCAN": 1.45, "r²SCAN+rVV10": 1.45, "PBEsol": 1.47, "HSE06": 1.44, "DD-PBE0": 1.44}, "methods_spread_percent_of_r²SCAN's": 2, "methods_agree_on_the_cells'_order": true, "rates": {"about": "log₁₀ of the rate a second of such a move, from each method's mean barrier, with an assumed prefactor of 10¹³ a second, no field, and the film and the charge unchanged. An error of 0.2 eV is 1.5 powers of ten at 400 °C.", "100 °C": {"r²SCAN": -6.6, "r²SCAN+rVV10": -6.6, "PBEsol": -6.9, "HSE06": -6.4, "DD-PBE0": -6.4, "r²SCAN's_slowest_and_fastest_cells": [-9.8, -3.4]}, "400 °C": {"r²SCAN": 2.1, "r²SCAN+rVV10": 2.1, "PBEsol": 2.0, "HSE06": 2.2, "DD-PBE0": 2.2, "r²SCAN's_slowest_and_fastest_cells": [0.4, 3.9]}}, "by_cell": {"cell 1": {"search": "193 pulls and 13 bands met 86 sites and 14 converged saddles, in 7,696 force calls, of which the last 4,015 gained little or nothing.", "barrier_eV": {"r²SCAN": 1.22, "r²SCAN+rVV10": 1.22, "PBEsol": 1.29, "HSE06": 1.08, "DD-PBE0": 1.06}, "r²SCAN": {"lowest_site": {"film's_bonds_changed": {"broken": {"Ti–O": 1}, "made": {"Ti–O": 1}}, "neighbours_Å": "O 2.06, O 2.10, O 2.10, Ti 2.38, Sr 2.96, Sr 3.26", "guest's_Bader_charge_e": 0.15, "cell's_moment_μB": 1.0, "guest's_Hirshfeld_moment_μB": 0.7, "highest_filled_level": {"over_the_film's_valence_edge_eV": 1.85, "share_on_the_guest": 0.51}, "lowest_empty_level": {"over_the_film's_valence_edge_eV": 3.31, "share_on_the_guest": 0.5}, "film's_strain_energy_eV": 1.9, "atoms_within_3.6_Å_of_the_guest_xyz": "O 1.89 0.58 -0.55; O -1.82 -0.24 1.02; O -1.21 -0.58 -1.62; Ti 0.46 2.11 -0.99; Ti -1.80 1.60 1.21; O 1.59 -2.29 -0.37; Ti 2.70 -1.08 0.35; Sr -0.18 -1.94 2.23; O -1.13 2.72 -0.34; O 2.16 -0.90 2.08; Sr 1.79 1.43 2.31; O 0.00 1.83 -2.78; Sr 0.53 -2.11 -2.56; O 1.41 3.04 0.49; Ti -1.44 0.50 -3.04"}, "highest_top": {"distance_from_the_lowest_site_Å": 9.1, "film's_bonds_changed_since_then": {"broken": {"Ti–O": 1}, "made": {"Ti–O": 1}}, "neighbours_Å": "O 2.01, O 2.27, Ti 2.44, O 2.48, Sr 2.84", "guest's_Bader_charge_e": 0.06, "cell's_moment_μB": 1.0, "guest's_Hirshfeld_moment_μB": 0.85, "highest_filled_level": {"over_the_film's_valence_edge_eV": 1.96, "share_on_the_guest": 0.68}, "lowest_empty_level": {"over_the_film's_valence_edge_eV": 3.36, "share_on_the_guest": 0.62}, "film's_strain_energy_eV": 0.63, "atoms_within_3.6_Å_of_the_guest_xyz": "O -1.19 -0.33 1.58; O -0.01 0.74 -2.14; Ti 0.90 1.99 -1.08; O 2.25 0.87 -0.56; Sr 1.64 -1.20 -1.98; O 1.61 -2.41 0.22; Sr -1.87 2.10 1.17; O -0.57 -2.75 -1.28; Sr -1.98 -0.73 -2.27; O 0.10 3.17 0.07; Ti -2.15 -1.82 1.63; Sr 0.55 -0.29 3.26; O -3.24 0.76 -0.68"}, "hops": [{"top_eV": 1.0, "neighbours_at_the_top_Å": "O 2.17, O 2.20, O 2.27, O 2.60, Sr 2.73", "next_site_eV": 0.1, "neighbours_there_Å": "O 2.01, O 2.08, O 2.21, Ti 2.50, Ti 2.59", "guest_moves_Å": 4.1, "film's_largest_move_Å": 0.7, "lesser_sites_passed": 1}, {"top_eV": 0.97, "neighbours_at_the_top_Å": "O 2.09, O 2.52, O 2.54, Sr 2.94, Sr 3.09, Sr 3.11, Sr 3.17", "next_site_eV": 0.33, "neighbours_there_Å": "O 2.08, O 2.15, O 2.20, Sr 3.04", "guest_moves_Å": 4.4, "film's_largest_move_Å": 0.8, "lesser_sites_passed": 2}, {"top_eV": 0.88, "neighbours_at_the_top_Å": "O 2.10, O 2.10, O 2.56, Sr 2.70, Sr 2.97, Sr 3.13", "next_site_eV": 0.14, "neighbours_there_Å": "O 2.05, O 2.06, Sr 3.00, Sr 3.04, Sr 3.24, Sr 3.24", "guest_moves_Å": 3.9, "film's_largest_move_Å": 0.9, "lesser_sites_passed": 2}, {"top_eV": 1.14, "neighbours_at_the_top_Å": "O 2.02, O 2.14, O 2.18, Ti 2.49, Sr 2.73, Sr 2.89", "next_site_eV": 0.76, "neighbours_there_Å": "O 2.04, O 2.11, O 2.40, Ti 2.48, Sr 2.80, Sr 2.90", "guest_moves_Å": 3.5, "film's_largest_move_Å": 0.6, "lesser_sites_passed": 2}, {"top_eV": 1.22, "neighbours_at_the_top_Å": "O 2.01, O 2.27, Ti 2.44, O 2.48, Sr 2.84", "next_site_eV": 0.39, "neighbours_there_Å": "O 2.05, O 2.12, O 2.40, Ti 2.54, Sr 2.97", "guest_moves_Å": 1.7, "film's_largest_move_Å": 0.5}, {"top_eV": 1.1, "neighbours_at_the_top_Å": "O 2.21, O 2.36, O 2.43, Ti 2.52, O 2.67, Sr 2.83", "next_site_eV": 0.13, "neighbours_there_Å": "O 2.14, O 2.25, O 2.26, Ti 2.58, O 2.61, Sr 2.79, Sr 3.08", "guest_moves_Å": 2.3, "film's_largest_move_Å": 0.5}], "film's_bonds_changed_at_the_end": {"broken": {"Ti–O": 1, "Sr–O": 1}, "made": {"Sr–O": 1, "Ti–O": 1}}, "lasting_change_in_the_film_eV": -0.31}}, "cell 2": {"search": "179 pulls and 7 bands met 83 sites and 20 converged saddles, in 5,226 force calls, of which the last 3,933 gained little or nothing.", "barrier_eV": {"r²SCAN": 1.69, "r²SCAN+rVV10": 1.67, "PBEsol": 1.65, "HSE06": 1.8, "DD-PBE0": 1.81}, "r²SCAN": {"lowest_site": {"film's_bonds_changed": {"broken": {"Sr–O": 4, "Ti–O": 1}, "made": {"Sr–O": 4}}, "neighbours_Å": "O 2.00, O 2.17, O 2.25, Ti 2.56, Sr 3.06, Sr 3.49", "guest's_Bader_charge_e": 0.0, "cell's_moment_μB": 1.0, "guest's_Hirshfeld_moment_μB": 0.8, "highest_filled_level": {"over_the_film's_valence_edge_eV": 1.75, "share_on_the_guest": 0.76}, "lowest_empty_level": {"over_the_film's_valence_edge_eV": 3.32, "share_on_the_guest": 0.57}, "film's_strain_energy_eV": 0.59, "atoms_within_3.6_Å_of_the_guest_xyz": "O 1.52 1.04 -0.79; O -0.47 -1.78 1.14; O -2.06 0.55 0.73; Ti 1.24 -1.16 1.92; Ti -2.28 -1.19 1.25; Sr -1.69 2.31 -1.10; O 2.37 -1.97 0.76; O -0.25 1.65 -2.91; O 2.40 0.29 2.34; Ti 1.42 2.03 -2.32; Sr -0.14 -3.33 -0.77; Sr 3.00 -0.91 -1.43; Sr -0.45 -0.69 -3.39; O 0.01 0.12 3.56"}, "highest_top": {"distance_from_the_lowest_site_Å": 9.0, "film's_bonds_changed_since_then": {"broken": {"Sr–O": 6}, "made": {"Sr–O": 5, "Ti–O": 1}}, "neighbours_Å": "O 2.03, O 2.08, O 2.42, Ti 2.51, Sr 2.76, Sr 2.86, Sr 3.10", "guest's_Bader_charge_e": 0.1, "cell's_moment_μB": 1.0, "guest's_Hirshfeld_moment_μB": 0.78, "highest_filled_level": {"over_the_film's_valence_edge_eV": 1.72, "share_on_the_guest": 0.67}, "lowest_empty_level": {"over_the_film's_valence_edge_eV": 3.11, "share_on_the_guest": 0.59}, "film's_strain_energy_eV": 1.23, "atoms_within_3.6_Å_of_the_guest_xyz": "O 0.26 1.27 1.56; O 0.03 -2.04 -0.40; O -1.00 -0.43 -2.17; Ti -1.75 -1.56 -0.90; Sr 1.67 0.00 -2.19; O -2.78 0.11 -0.26; Sr -1.93 0.04 2.11; Ti -0.41 2.81 0.87; Sr 2.70 -0.78 1.31; O 2.99 1.17 -0.50; O -1.18 2.99 -0.91; O -2.18 -2.44 0.95; O -0.40 -1.76 2.93; O 2.76 -1.89 -0.83; O -2.31 2.41 1.30; Ti -0.52 -3.27 1.40"}, "hops": [{"top_eV": 1.6, "neighbours_at_the_top_Å": "O 2.13, O 2.16, O 2.48, Sr 2.77, Sr 2.79, Sr 2.94", "next_site_eV": 1.16, "neighbours_there_Å": "O 2.08, O 2.15, O 2.25, Sr 2.71, Sr 2.81, Sr 3.21", "guest_moves_Å": 3.1, "film's_largest_move_Å": 1.2, "lesser_sites_passed": 1}, {"top_eV": 1.38, "neighbours_at_the_top_Å": "O 1.99, O 1.99, Sr 2.72, Sr 3.05", "next_site_eV": 0.62, "neighbours_there_Å": "O 1.99, O 2.04, O 2.32", "guest_moves_Å": 2.8, "film's_largest_move_Å": 0.5, "lesser_sites_passed": 2}, {"top_eV": 1.01, "neighbours_at_the_top_Å": "O 1.97, O 2.03", "next_site_eV": 0.37, "neighbours_there_Å": "O 2.09, O 2.11, O 2.39, O 2.40, Ti 2.61", "guest_moves_Å": 2.0, "film's_largest_move_Å": 1.0, "lesser_sites_passed": 1}, {"top_eV": 1.13, "neighbours_at_the_top_Å": "O 2.18, O 2.27, O 2.52, Ti 2.53, Sr 2.92", "next_site_eV": 0.87, "neighbours_there_Å": "O 2.10, O 2.15, O 2.20, Ti 2.58, O 2.67, Sr 2.92", "guest_moves_Å": 2.7, "film's_largest_move_Å": 0.8, "lesser_sites_passed": 1}, {"top_eV": 1.69, "neighbours_at_the_top_Å": "O 2.03, O 2.08, O 2.42, Ti 2.51, Sr 2.76, Sr 2.86, Sr 3.10", "next_site_eV": 1.11, "neighbours_there_Å": "O 2.14, O 2.26, O 2.27, O 2.30, O 2.61, Sr 3.10", "guest_moves_Å": 3.2, "film's_largest_move_Å": 2.3, "lesser_sites_passed": 4}, {"top_eV": 1.39, "neighbours_at_the_top_Å": "O 2.11, O 2.19, O 2.35, Sr 2.92, Sr 3.15", "next_site_eV": 0.77, "neighbours_there_Å": "O 1.98, O 2.04, O 2.37, Ti 2.74, Sr 3.03", "guest_moves_Å": 3.1, "film's_largest_move_Å": 1.1, "lesser_sites_passed": 2}], "film's_bonds_changed_at_the_end": {"broken": {"Sr–O": 8}, "made": {"Sr–O": 7, "Ti–O": 1}}, "lasting_change_in_the_film_eV": 0.0}}}, "run_times": ["further relaxations at one charge, in r²SCAN at the searches' cutoff, in our DFT code, 2 runs (106 atoms): 109 to 145 s each on one H100.", "a stretch of the search for hops, in r²SCAN at the searches' cutoff, in our DFT code, 2 runs (106 atoms): 1,254 to 1,899 s each on one H100.", "bands that could complete a lower chain, in r²SCAN at the searches' cutoff, in our DFT code (106 atoms): 109 s on one H100.", "single points in r²SCAN, with the search for lower states, in our DFT code, 7 runs (105 to 106 atoms): 87 to 698 s each on 8 vCPUs (AMD EPYC 9755).", "single points in r²SCAN, then r²SCAN+rVV10, then PBEsol, with the search for lower states, in our DFT code, 6 runs (106 atoms): 239 to 305 s each on 8 vCPUs (AMD EPYC 9755).", "single points in HSE06, then DD-PBE0, with the search for lower states, in our DFT code, 6 runs (106 atoms): 28 to 36 s each on one H100.", "relaxations of the film with the guest taken out, in r²SCAN at the searches' cutoff, in our DFT code, 2 runs (105 atoms): 228 to 294 s each on 4 vCPUs (AMD EPYC 9755)."]}